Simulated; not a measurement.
{"formula": "SrCa4Te5", "space_group": "I4/mmm", "property": "refractive index and optical absorption", "method": {"name": "r²SCAN+rVV10 by independent particles, moved to HSE06's gap, without excitons, local fields, phonons or spin–orbit coupling", "program": "dft", "known_error": "In our tests on 54 crystals with direct gaps over 1.2 eV, it missed the refractive index measured below the gap by 3% on average, while Abbe numbers were about a quarter too high, and absorption near the edge was often only half the measured."}, "notes": ["If p, d or f levels of Te form a band edge, spin–orbit coupling mixes them, which can brighten a weak or forbidden transition, though not one that parity forbids.", "The onsets share the error of HSE06's gap. In our tests on 150 semiconductors to which it gave 1 to 4 eV, HSE06 missed the measured gap by 0.3 eV on average, and was up to about 1 eV too narrow in ionic ones.", "Coordinates of k are in the reciprocal axes of the conventional cell.", "The remaining notes are on the crystal's structure and ground state.", "The gap in r²SCAN+rVV10 is typically 20 to 30% too narrow, by our tests.", "With spin–orbit coupling a gap in r²SCAN+rVV10 is usually too narrow, so it needn't be nearer the real one than the gap without."], "caution": "Some of these results are doubtful; see the notes after them.", "structure": {"cell": {"a": 4.542, "c": 32.041}, "sites": [["Sr", "2a", 0, 0, 0], ["Ca", "4e", 0, 0, 0.2011], ["Ca", "4e", 0, 0, 0.3987], ["Te", "2b", 0, 0, 0.5], ["Te", "4e", 0, 0, 0.1026], ["Te", "4e", 0, 0, 0.2997]], "relaxed_in": "r²SCAN+rVV10", "starting_structure": "a calculated one from the Alexandria database"}, "values": {"refractive_index_at_long_wavelengths": 2.41, "electronic_permittivity": 5.82, "refractive_index_at_589_nm": 2.59, "birefringence_at_long_wavelengths": 0.001, "birefringence_at_589_nm": 0.002, "abbe_number": null, "onset_of_direct_absorption_at_1_per_μm_eV": 3.31, "onset_above_band_gap_eV": 1.0, "onset_of_direct_absorption_at_10_per_μm_eV": 3.43, "direct_absorption_at_589_nm_per_μm": 0, "efficiency_of_an_ideal_solar_cell_0.5_μm_thick_by_direct_absorption_percent": 2.2}, "ground_state": {"method": "r²SCAN+rVV10", "program": "dft", "energy_above_hull_meV_per_atom": 11, "magnetic_order": "none"}, "notes_on_the_results": {"notes": ["Every transition is moved up by 0.39 eV, which makes the least direct gap 2.37 eV, as in HSE06. The band gap in HSE06 is 2.30 eV, and without phonons nothing is absorbed between the two.", "The transition across r²SCAN+rVV10's least direct gap, at a point near k = (0, 0, 0.33), is forbidden or nearly so: its Kane energy 2|p|²/m is under 0.01 eV. The first transition at that point whose mean Kane energy is 1 eV or more lies 0.92 eV higher.", "Direct absorption that is under 1 per μm, but can still matter in a thick piece, begins at the least direct gap of 2.37 eV.", "The polarisations' onsets lie close together: their spread, from where one reaches 1 per μm to where all do, is 0.02 eV.", "Up to 9 eV, the mean ε₂, smoothed, has peaks of 10 at 5.8 eV and 8.3 at 7.1 eV.", "The mean index rises by 0.1604 from 656 to 486 nm, for an Abbe number of 9.9, which doesn't count, since the crystal absorbs at or near those wavelengths.", "Sunlight (AM1.5G) offers 8.9 mA/cm² above the band gap of 2.30 eV, of which a film 500 nm thick on a mirror, with no reflection at its front, absorbs 1.2 by direct transitions. With only the radiative loss of a perfect absorber with that gap, a film's efficiency would be 2.2%.", "Spin–orbit coupling, which is left out, narrows the least direct gap by 0.31 eV, and may move the onsets by as much. The absorption at 589 nm could then be much stronger. A solar cell's efficiency could be far from this one."]}, "run_times": {"this_property": ["HSE06 single point with band energies (10 atoms, 25 k-points, bands at 4 k-points): 21 s on 16 vCPUs (AMD EPYC).", "r²SCAN+rVV10 single point with independent-particle optics, 2 runs (10 atoms, 49 k-points): 25 s (1 k-point for the optics, 46 empty bands) and 3.1 min (83 empty bands) on 4 vCPUs (AMD EPYC).", "Together these used 20 vCPU-minutes."]}}